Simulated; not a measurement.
{"formula": "CuCoHfS4", "space_group": "Imma", "property": "refractive index and optical absorption", "method": {"name": "r²SCAN by independent particles, moved to HSE06's gap, without excitons, local fields, phonons or spin–orbit coupling", "program": "dft", "known_error": "In our tests on 54 crystals with direct gaps over 1.2 eV, it missed the refractive index measured below the gap by 3% on average, while Abbe numbers were about a quarter too high, and absorption near the edge was often only half the measured."}, "notes": ["The onsets share the error of HSE06's gap. In our tests on eight compounds of Cr, Fe, Co or Ni without moments, HSE06's gap was always wider than the measured one, by 0.5 to 2.3 eV, about as much as it lay above plain r²SCAN's.", "The remaining notes are on the crystal's structure and ground state.", "r²SCAN puts Cu's and Ag's filled d levels too high, so such a compound's gap is typically 0.6 to 1.1 eV too narrow, and can close."], "caution": "Some of these results are doubtful; see the notes after them.", "values": {"refractive_index_at_long_wavelengths": 3.53, "electronic_permittivity": 12.4, "refractive_index_at_589_nm": 3.77, "refractive_index_at_589_nm_by_polarisation": {"along a": 3.79, "along b": 3.46, "along c": 4.07}, "birefringence_at_long_wavelengths": 0.244, "birefringence_at_589_nm": 0.605, "abbe_number": null, "onset_of_direct_absorption_at_1_per_μm_eV": 1.19, "onset_above_band_gap_eV": 0.09, "onset_of_direct_absorption_at_10_per_μm_eV": 1.4, "direct_absorption_at_589_nm_per_μm": 28, "efficiency_of_an_ideal_solar_cell_0.5_μm_thick_by_direct_absorption_percent": 30.5}, "structure": {"cell": {"a": 7.086, "b": 7.061, "c": 9.896}, "sites": [["Cu", "4e", 0, 0.25, 0.619], ["Co", "4a", 0, 0, 0], ["Hf", "4c", 0.25, 0.25, 0.25], ["S", "8h", 0, -0.0011, 0.2362], ["S", "8i", 0.2192, 0.25, 0.9957]], "relaxed_in": "r²SCAN", "starting_structure": "a guess, made by putting other elements into a known structure and scaling its cell"}, "ground_state": {"method": "r²SCAN", "program": "dft", "energy_above_hull_meV_per_atom": 54, "magnetic_order": "none"}, "notes_on_the_results": {"notes": ["Every transition is moved up by 0.47 eV, which makes the least direct gap 1.13 eV, as in HSE06. That is also its band gap, to within 0.02 eV.", "The transition across r²SCAN's least direct gap, at Γ, is weak: its Kane energy 2|p|²/m is 0.52 eV, as a mean over polarisations (0.87 along a, 0.00 along b and 0.67 along c). That is summed over the 2 transitions within about 0.03 eV of the lowest. The first transition at that point whose mean Kane energy is 1 eV or more lies 0.06 eV higher.", "The polarisations' onsets lie close together: their spread, from where one reaches 1 per μm to where all do, is 0.07 eV.", "Up to 8 eV, the mean ε₂, smoothed, has peaks of 11 at 1.7 eV, 11 at 2.3 eV and 7.1 at 5.7 eV.", "Light of 589 nm lies above the direct gap, so the index there is the real part of a complex one, which we haven't tested and which can change fast with the wavelength. The mean index doesn't rise from 656 nm to 486, where it is 3.62 and 3.32, so it has no Abbe number.", "Sunlight (AM1.5G) offers 44.1 mA/cm² above the band gap of 1.11 eV, of which a film 500 nm thick on a mirror, with no reflection at its front, absorbs 40.7. With only the radiative loss of a perfect absorber with that gap, a film's efficiency would be 30.5%.", "If this gap lies between the filled and the empty d levels of Co, HSE06 may overstate it, since in pyrite it sets such levels over 1 eV farther apart than GW does (Zhang and Jiang, 2021, Front. Chem. 9, 747972). The onsets would then be too high, and the index too low."]}, "run_times": {"this_property": ["HSE06 single point with band energies (14 atoms, 4×4×4 k-mesh, bands at 3 k-points): 49 s on 16 vCPUs (AMD EPYC).", "r²SCAN single point with independent-particle optics, 2 runs (14 atoms, 5×5×5 k-mesh): 25 s (1 k-point for the optics, 40 empty bands) and 10 min (70 empty bands) on 4 vCPUs (AMD EPYC).", "Together these used 57 vCPU-minutes."]}}